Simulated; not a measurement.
{"formula": "Sc2MgRh5Si2", "space_group": "P4/mbm", "property": "relaxed structure and formation energy", "method": {"name": "r²SCAN", "program": "dft", "known_error": "On alloys and other crystals with few anions or none in our tests, it missed measured formation enthalpies by 0.05 eV per atom and volumes by 1.5% on average. Its competing phases and elements may have used any of our builds. Put on one zero, their energies agreed within 0.13 meV per atom in nine of ten, but about one magnetic run in fifty ended in another state."}, "notes": ["A learned potential took the relaxation's first steps, and DFT finished it. No distortion of lower symmetry was looked for, except any that an order of spins or orbitals brings, so the crystal may be unstable against one.", "The hull is built from a list of measured and predicted phases of these elements, in the same method. Most of those were relaxed by a learned potential and then loosely by DFT, which in a few left the potential's cell as it was.", "In our tests the cohesive energies of 22 transition metals missed by 0.4 eV per atom on average, and a compound carries its elements' errors in proportion.", "The states at the Fermi level are averaged over about 0.1 eV.", "A label such as Rh1 counts that element's sites, in the structure's order.", "The formation energy is relative to hcp Sc (ferromagnetic in r²SCAN, unlike the real metal; the moments lower that metal by about 40 meV per Sc atom), hcp Mg, fcc Rh and diamond Si.", "Our list of phases has no other structure of this formula, so none was compared."], "values": {"formation_energy_eV_per_atom": -0.984, "energy_above_hull_meV_per_atom": 3, "cohesive_energy_eV_per_atom": 5.61, "band_gap_eV": 0.0, "states_at_fermi_level_per_eV_per_atom": 0.26, "unenhanced_sommerfeld_coefficient_mJ_per_K2_per_mol_of_atoms": 0.6, "density_g_per_cm3": 7.45, "volume_Å3_per_atom": 15.27, "magnetic_order": "none", "dimensions_of_bonding": 3, "is_polar": false, "nearest_neighbours_Å": {"Rh–Si": 2.33, "Sc–Si": 2.7, "Mg–Rh": 2.72}, "neighbours": {"Sc": "3 Si (1 at 2.70 and 2 at 2.89 Å), 10 Rh (2 at 2.87, 4 at 2.99 and 4 at 3.07 Å) and 2 Sc at 3.36 Å", "Mg": "8 Rh at 2.72 Å [cube]", "Rh1": "4 Si at 2.40 Å, 4 Rh at 2.83 Å and 4 Sc at 2.87 Å", "Rh2": "2 Si at 2.33 Å (92° apart), 2 Mg at 2.72 Å, 4 Rh (1 at 2.83, 1 at 2.92 and 2 at 3.02 Å) and 4 Sc (2 at 2.99 and 2 at 3.07 Å)", "Si": "6 Rh (4 at 2.33 and 2 at 2.40 Å) and 3 Sc (1 at 2.70 and 2 at 2.89 Å)"}, "shortest_distances_of_other_pairs_Å": {"Mg–Mg": 3.36, "Si–Si": 3.36, "Sc–Mg": 3.53, "Mg–Si": 3.76}, "lowest_mixture_of_other_formulas": [{"formula": "ScRh4Si2", "space_group": "Pnma", "share_of_atoms": 0.4, "formation_energy_eV_per_atom": -1.029, "structure_is_from": "OQMD"}, {"formula": "Sc2MgRh3", "space_group": "P-3m1", "share_of_atoms": 0.257, "formation_energy_eV_per_atom": -0.94, "structure_is_by_analogy": true}, {"formula": "Mg2Rh3Si", "space_group": "Cmmm", "share_of_atoms": 0.171, "formation_energy_eV_per_atom": -0.768, "structure_is_from": "Alexandria"}, {"formula": "ScRhSi", "space_group": "Pnma", "share_of_atoms": 0.171, "formation_energy_eV_per_atom": -1.174, "structure_is_from": "the Materials Project"}], "energy_above_that_mixture_meV_per_atom": 3}, "structure": {"cell": {"a": 9.54, "c": 3.356}, "sites": [["Sc", "4g", 0.1727, 0.6727, 0], ["Mg", "2a", 0, 0, 0], ["Rh", "2c", 0, 0.5, 0.5], ["Rh", "8j", 0.071, 0.2124, 0.5], ["Si", "4g", 0.3731, 0.8731, 0]], "relaxed_in": "r²SCAN", "before_relaxation": {"source": "a calculated one from the Alexandria database", "space_group": "P4/mbm", "cell": {"a": 9.623, "c": 3.366}, "sites": [["Sc", "4g", 0.1724, 0.6724, 0], ["Mg", "2a", 0, 0, 0], ["Rh", "2c", 0, 0.5, 0.5], ["Rh", "8j", 0.0702, 0.2114, 0.5], ["Si", "4g", 0.372, 0.872, 0]]}}, "notes_on_the_results": {"notes": ["The relaxed crystal is itself among the listed phases, one from Alexandria.", "No lower state came from starting with parallel or opposed spins.", "Its electrons could fill whole bands, but these overlap the next by at least 1.81 eV."]}, "run_times": {"relaxation_and_ground_state": ["The learned potential PET-MAD, first guess at the structure, which DFT may not use (20 atoms): 12 s on 4 vCPUs (Intel Xeon).", "r²SCAN single point, 5 runs (20 atoms): from 19 s (108 k-points, light settings) to 43 s (32 k-points, spin-polarised) on 4 vCPUs, summing to 2.6 min.", "r²SCAN single point, 6 runs: from 11 s (20 atoms, 288 k-points) to 47 s (40 atoms, 54 k-points, spin-polarised, light settings) on 16 vCPUs, summing to 2.7 min.", "r²SCAN relaxation (20 atoms, 126 k-points, 5 steps): 22 s on 16 vCPUs (Intel Xeon).", "r²SCAN single point with band energies (20 atoms, 144 k-points, bands at 102 k-points): 31 s on 16 vCPUs (Intel Xeon).", "Together these used 69 vCPU-minutes."]}}